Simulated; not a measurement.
{"conductor": "Ti (hcp)", "boundary": "(21-31) twin boundary", "disorientation_deg": 32, "series": ["The resistance of grain boundaries in Ti (hcp): twins by 180° about the boundary's normal", "The resistance of the (21-31) twin boundary in hcp conductors"], "method": "Landauer transmission at zero bias between two semi-infinite perfect crystals, from plane-wave PAW DFT in our DFT code, in r²SCAN, PBEsol and LDA, all on one structure. The junction's potential comes from a slab of 233 atoms, with about 15 Å or more of each crystal, k-points that span 38 Å or more, a Gaussian smearing of 0.1 eV and no search for lower electronic states. Each crystal's potential comes from a bulk run of its own. The plane waves fade out smoothly around 360 eV in r²SCAN, 330 eV in PBEsol and 360 eV in LDA. The conductance per area, G, is averaged over the electrons' energies at 300 K, with the atoms at rest, and is summed over 392 inequivalent k-points in r²SCAN, which the program refined. With G₁ and G₂ the perfect crystals' ballistic conductances, the specific resistance is 1/G − (1/G₁ + 1/G₂)/2, a formula that takes the arriving electrons' directions to be randomised. G is both spins' sum, as if they mixed freely in the crystals. 1 fΩ m² is 10⁻¹⁵ Ω m². In r²SCAN, PBEsol and LDA we left out the program's second self-consistent run, at 300 K and on refined k-points.", "structure_found_by": "The clean boundary is flat, ordered and at 0 K. 3,360 trials on interatomic potentials, ranked by the learned potential PET-MAD, proposed its forms. r²SCAN relaxed the best in a periodic bicrystal, whose boundaries are about 13 Å apart, and this is the lowest that ended soundly, or the simplest that ties with it. It was then set between two perfect crystals at r²SCAN's lattice, which were held at the offset of that bicrystal's grains, and r²SCAN relaxed the 25 Å between them again, in a slab with about 7 Å or more of each.", "tests": "On 15 ordered grain boundaries in 11 conductors, 25 Å of each crystal in the slab changed the resistance by at most 0.5%. Relaxing a region about 10 Å thicker around each of those boundaries changed its resistance by at most 2%. As a second code, SIESTA with TBtrans repeated 200 of our smaller ordered boundaries in PBEsol, on the same structures and by the same formula. Of those, 95 had a guest, and 183 were drawn at random. It gave no result on 2 more. Our DFT code's whole resistance differed from SIESTA's by a median 1.3%, and by at most 20%.", "lab_check": "This method missed its lab check. As a share of what measured polycrystals show for each boundary crossed, which is itself uncertain by up to twofold, the median resistance of clean coincidence boundaries was about 90% in Al, 20% in Cu and 20% in Ni. Against less certain measurements it was about 50% in Au and 80% in Mo. Aluminium's coherent twin resisted 9 times as much as in its one measurement, in each of two programs. Earlier studies by this method missed too, as real boundaries in bulk metals resisted more than the calculated ones.", "doubts": ["Some of these results are doubtful; see the notes after them."], "results": {"r²SCAN": {"specific_resistance_fOhm_m2": 3.4, "conductance_per_fOhm_m2": 0.1983, "perfect_crystal's_ballistic_conductance_per_fOhm_m2": 0.607, "percent_of_channels_reflected": 67.3, "specific_resistance_by_spin_fOhm_m2": {"up": 6.63, "down": 6.96}, "program's_estimate_of_the_k_sum's_error_in_the_conductance_percent": 0.7}, "PBEsol": {"specific_resistance_fOhm_m2": 2.77, "conductance_per_fOhm_m2": 0.2297, "perfect_crystal's_ballistic_conductance_per_fOhm_m2": 0.634, "percent_of_channels_reflected": 63.8, "specific_resistance_by_spin_fOhm_m2": {"up": 5.55, "down": 5.55}, "program's_estimate_of_the_k_sum's_error_in_the_conductance_percent": 0.8}, "LDA": {"specific_resistance_fOhm_m2": 2.68, "conductance_per_fOhm_m2": 0.2358, "perfect_crystal's_ballistic_conductance_per_fOhm_m2": 0.64, "percent_of_channels_reflected": 63.2, "specific_resistance_by_spin_fOhm_m2": {"up": 5.35, "down": 5.35}, "program's_estimate_of_the_k_sum's_error_in_the_conductance_percent": 0.8}}, "range_across_methods_as_percent_of_their_mean": 24.3, "resistivity_that_one_such_boundary_across_a_line_every_10_nm_would_add_uOhm_cm": {"r²SCAN": 34.0, "PBEsol": 27.7, "LDA": 26.8}, "copper_calculated_likewise": {"boundary": "Σ5 (210)[001] symmetric tilt boundary", "specific_resistance_fOhm_m2": {"r²SCAN": 0.142, "PBEsol": 0.14, "LAK": 0.146}, "this_boundary's_over_that": {"r²SCAN": 24, "PBEsol": 20}}, "the_boundary": {"about": "In r²SCAN, for the clean boundary in the periodic bicrystal. A bond joins atoms within 3.52 Å. An atom is disturbed if its neighbours lie, as a root mean square, over a tenth of the shortest bond from their places in either grain. The grains are distorted even in their middles, so the bicrystal's two boundaries interact. ", "lattice_constants_A": [2.936, 2.936, 4.638], "energy_J_m2": 0.654, "excess_volume_A3_per_A2": 0.03, "repeat's_area_A2": 73.6, "the_boundary's_plane_is": "no mirror or glide plane", "disturbed_atoms_per_nm2": 40.8, "net_bonds_missing_per_nm2": 10.9, "shortest_distances_A": {"bicrystal": {"Ti–Ti": 2.53}, "bulk": {"Ti–Ti": 2.87}}}, "its_electrons": {"method": "r²SCAN", "percent_reflected_at_0.15_eV_below_the_Fermi_level_at_it_and_0.15_eV_above": [65, 67, 69], "least_and_most_moment_muB": {"Ti": [-0.5, 0.61]}}, "structure": {"repeat_in_the_plane_A": [[5.4893, 0.0, 0.0], [2.3609, 13.4049, 0.0]], "lower_crystal": {"fills_the_heights_below_A": 1.444, "vectors_A": [[5.4893, 0.0, 0.0], [-1.5642, 6.7024, 0.0], [1.57, 2.2952, 0.941]], "atoms_A": [["Ti", 4.964, 0.281, 6.697], ["Ti", 2.219, -0.04, 7.482]]}, "atoms_between_A": [["Ti", 3.003, 12.999, 1.831], ["Ti", 4.576, 6.3, 1.841], ["Ti", 4.965, 2.223, 1.995], ["Ti", 3.404, 8.919, 1.984], ["Ti", 2.217, 1.895, 2.769], ["Ti", 6.153, 8.589, 2.783], ["Ti", 1.038, 4.512, 2.949], ["Ti", 4.965, 11.211, 2.923], ["Ti", 3.773, 4.194, 3.724], ["Ti", 2.223, 10.879, 3.719], ["Ti", 2.64, 6.813, 3.891], ["Ti", 4.17, 0.106, 3.869], ["Ti", 5.399, 6.483, 4.687], ["Ti", 3.787, 13.185, 4.637], ["Ti", 4.208, 9.087, 4.798], ["Ti", 5.748, 2.407, 4.797], ["Ti", 6.944, 8.785, 5.647], ["Ti", 2.989, 2.089, 5.601], ["Ti", 5.747, 11.385, 5.733], ["Ti", 1.855, 4.694, 5.819], ["Ti", 3.014, 11.051, 6.517], ["Ti", 4.616, 4.395, 6.52], ["Ti", 4.932, 0.306, 6.658], ["Ti", 3.412, 7.019, 6.696], ["Ti", 4.55, 13.347, 7.431], ["Ti", 6.168, 6.667, 7.533], ["Ti", 4.935, 9.263, 7.65], ["Ti", 0.963, 2.548, 7.655], ["Ti", 3.651, 2.284, 8.414], ["Ti", 6.584, 11.563, 8.495], ["Ti", 2.17, 8.915, 8.532], ["Ti", 2.779, 4.946, 8.568], ["Ti", 3.873, 11.245, 9.358], ["Ti", 0.198, 0.487, 9.397], ["Ti", 5.593, 4.557, 9.427], ["Ti", 4.278, 7.194, 9.537], ["Ti", 2.872, 0.103, 10.189], ["Ti", 1.528, 6.818, 10.504], ["Ti", 5.74, 9.44, 10.681], ["Ti", 1.891, 2.717, 10.764], ["Ti", 4.622, 2.514, 11.038], ["Ti", 7.289, 11.773, 11.094], ["Ti", 3.036, 9.169, 11.196], ["Ti", 3.43, 4.956, 11.186], ["Ti", 0.808, 0.558, 12.242], ["Ti", 4.833, 7.363, 12.347], ["Ti", 4.403, 11.432, 12.417], ["Ti", 5.829, 4.593, 12.432], ["Ti", 3.566, 0.445, 12.788], ["Ti", 2.538, 5.994, 13.385], ["Ti", 3.337, 3.057, 13.424], ["Ti", 1.597, 8.871, 13.444], ["Ti", 7.108, 11.559, 13.616], ["Ti", 0.695, 2.526, 14.226], ["Ti", 4.439, 9.427, 14.252], ["Ti", 4.278, 13.27, 14.66], ["Ti", 5.908, 6.998, 14.824], ["Ti", 4.57, 4.687, 15.116], ["Ti", 4.849, 0.338, 15.351], ["Ti", 3.174, 7.213, 15.538], ["Ti", 2.968, 11.18, 15.784], ["Ti", 1.815, 4.67, 15.884], ["Ti", 5.697, 11.488, 16.143], ["Ti", 2.917, 2.153, 16.207], ["Ti", 6.822, 9.051, 16.356], ["Ti", 5.643, 2.608, 17.045], ["Ti", 4.131, 9.125, 17.289], ["Ti", 5.264, 6.438, 17.334], ["Ti", 3.721, 13.356, 17.373], ["Ti", 4.112, 0.242, 18.079], ["Ti", 3.587, 4.354, 18.176], ["Ti", 2.44, 7.002, 18.123], ["Ti", 2.048, 10.974, 18.336], ["Ti", 4.818, 11.337, 19.022], ["Ti", 2.1, 2.029, 19.11], ["Ti", 0.883, 4.579, 19.041], ["Ti", 6.005, 8.737, 19.309], ["Ti", 4.853, 2.338, 19.905], ["Ti", 3.261, 9.04, 20.061], ["Ti", 4.447, 6.414, 20.096], ["Ti", 2.887, 13.118, 20.181], ["Ti", 3.267, 0.073, 20.88], ["Ti", 1.704, 6.7, 20.917], ["Ti", 6.786, 10.856, 21.107], ["Ti", 2.888, 4.098, 21.042], ["Ti", 4.058, 11.133, 21.876], ["Ti", 5.619, 4.463, 21.857], ["Ti", 5.233, 8.495, 22.053], ["Ti", 1.308, 1.859, 21.99], ["Ti", 2.474, 8.864, 22.812], ["Ti", 4.059, 2.143, 22.781], ["Ti", 3.655, 6.243, 22.952], ["Ti", 7.578, 12.939, 22.956], ["Ti", 6.404, 6.544, 23.762], ["Ti", 4.838, 13.269, 23.712], ["Ti", 2.102, 3.94, 23.869], ["Ti", 6.01, 10.649, 23.925], ["Ti", 4.846, 4.257, 24.668], ["Ti", 3.267, 10.977, 24.692], ["Ti", 0.525, 1.644, 24.834], ["Ti", 4.441, 8.347, 24.841], ["Ti", 3.269, 1.979, 25.615], ["Ti", 1.7, 8.664, 25.626], ["Ti", 6.794, 12.77, 25.781], ["Ti", 2.881, 6.042, 25.781]], "upper_crystal": {"fills_the_heights_above_A": 26.172, "vectors_A": [[-5.4893, 0.0, 0.0], [1.5642, -6.7024, 0.0], [-1.57, -2.2952, 0.941]], "atoms_A": [["Ti", 2.887, 13.124, 20.134], ["Ti", 5.631, 13.445, 20.918]]}}, "notes_on_the_results": {"doubts": ["The bicrystal in which it was searched was distorted even in its grains' middles, so thicker grains may have another form.", "In PBEsol and LDA: the program warned of lost moment."]}, "run_times": ["r²SCAN relaxation between two leads, in our DFT code (161 atoms): 2,377 s on 32 vCPUs (Intel Xeon).", "r²SCAN transmission in our DFT code (233 atoms): 822 s on one H100.", "PBEsol transmission in our DFT code (233 atoms): 670 s on one H100.", "LDA transmission in our DFT code (233 atoms): 743 s on one H100."]}